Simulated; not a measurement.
{"formula": "LaRuSn3", "space_group": "Pm-3n", "property": "vacancy", "of": {"defect": "Ru vacancy", "charge": 0}, "method": {"name": "r²SCAN supercell, relaxed in a fixed cell", "program": "dft", "known_error": "In 25 pure metals the vacancy's energy was 0.3 eV from the measured one on average and up to 1.1 eV off; no alloy or metallic compound was checked, and of magnetic compounds only two oxides, whose O vacancies were 0.3 and 0.9 eV too high."}, "notes": ["It is in a supercell of 80 atoms that repeats every 13.9 Å.", "In the compound the chemical potential of Ru is at most its element's, and wherever it is lower, the vacancy costs less by as much.", "The values leave out spin–orbit coupling."], "structure": {"cell": {"a": 9.822}, "sites": [["La", "2a", 0, 0, 0], ["La", "6c", 0.25, 0, 0.5], ["Ru", "8e", 0.25, 0.25, 0.25], ["Sn", "24k", 0, 0.1582, 0.3162]], "relaxed_in": "r²SCAN", "starting_structure": "a measured one from the Crystallography Open Database"}, "values": {"formation_energy_with_its_atom_put_in_its_element_eV": 1.33, "the_same_with_no_atom_moved_eV": 1.53, "element_as": "hcp Ru (space group P6_3/mmc)", "change_of_net_moment_muB": 0.0}, "ground_state": {"method": "r²SCAN", "program": "dft", "energy_above_hull_meV_per_atom": 0, "magnetic_order": "none"}, "notes_on_the_results": {"notes": ["Relaxing moves the nearest atoms: 6 Sn by 0.01 Å outwards.", "A learned potential (PET-OMat) gave DFT its first guess, and found no other low minimum by pushing the atoms around this vacancy. From the undistorted crystal, DFT reached the same energy."]}, "run_times": {"this_property": ["The learned potential PET-OMat, relaxations of a supercell with a vacancy (79 atoms, 1 defect position): 32 s on 16 vCPUs (AMD EPYC).", "r²SCAN relaxation in a fixed cell, 3 runs (2×2×2 k-mesh): from 50 s (80 atoms, 6 steps) to 66 s (79 atoms, 7 steps) on 16 vCPUs (AMD EPYC), summing to 3.0 min.", "r²SCAN single point, 8 runs: from 22 s (79 atoms, 2×2×2 k-mesh) to 3.8 min (79 atoms, 5×5×5 k-mesh) on 16 vCPUs (AMD EPYC), summing to 12 min.", "r²SCAN single point (40 atoms, 16 k-points): 23 s on 4 vCPUs (AMD EPYC).", "Together these used 4.2 vCPU-hours.", "Its runs, timed or not, include those on the perfect crystal, but not any shared ones behind its element's energy."]}}